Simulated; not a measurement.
{"formula": "W2Co21B6", "space_group": "Fm-3m", "property": "a calculation that gave no result", "of": {"calculation": "the Raman spectrum"}, "method": {"name": "the Raman spectrum, for the crystal as relaxed in r²SCAN", "program": "dft"}, "notes": ["The remaining notes are on the crystal's structure and ground state.", "r²SCAN puts the magnetic metals Cr, Fe and Co too low in energy beside many of their compounds, so one that has been made can seem unstable, most of all where that element is among its competing phases.", "r²SCAN can give a metal moments that are too large, or that the real one lacks, and can choose the wrong order."], "structure": {"cell": {"a": 10.405}, "sites": [["W", "8c", 0.25, 0.25, 0.25], ["Co", "4a", 0, 0, 0], ["Co", "32f", 0.3822, 0.3822, 0.3822], ["Co", "48h", 0, 0.1713, 0.1713], ["B", "24e", 0.275, 0, 0]], "relaxed_in": "r²SCAN", "starting_structure": "a measured one from the Crystallography Open Database"}, "ground_state": {"method": "r²SCAN", "program": "dft", "energy_above_hull_meV_per_atom": 23, "magnetic_order": "ferromagnetic"}, "notes_on_the_results": {"notes": ["The electrons, or their response, did not reach self-consistency."]}, "run_times": {"this_calculation": ["r²SCAN finite-difference Γ-point phonons with their ground state, with its SCF unconverged, 2 runs (29 atoms, 7×7×7 k-mesh, spin-polarised): 88 s to 8.4 min each on 16 vCPUs."]}}